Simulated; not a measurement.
{"formula": "MgCdTe2", "space_group": "Cm", "property": "point defect", "of": {"defect": "Cd on Mg's site", "site": ["Mg", "2a", 0.2507, 0, 0.7508]}, "method": {"name": "HSE06 supercell at one k-point, with the atoms held where r²SCAN+rVV10 left them after a search in PBEsol, and corrected for its size", "program": "VASP 6.6.1, with our DFT code for the band gap and the permittivities, and pydefect 0.10.1 for the correction", "known_error": "This sort of defect wasn't checked systematically, but donors' levels deeper than 0.1 eV were 0.3 eV from measured ones on average, and anion vacancies' 0.5 eV."}, "notes": ["Charges from +2 to −2 were calculated, in a supercell of 48 atoms whose images lie 12.1 Å apart. There, at one mean-value k-point, away from Γ, VASP relaxed 18 defect structures with PBEsol, and then, with r²SCAN+rVV10, the best at each charge that the defect held. A relaxation stops, often at its first step in the second functional, once it is predicted to gain under 4 meV more in the first or 8 meV in the second, and that gain is counted. One that runs out of steps may have up to 50 meV left. The size correction (after Kumagai and Oba) uses a static permittivity of 8.6 to 8.7 by axis. Of two sites it is on the one that is lowest at a charge of 0, by 0.00 eV in PBEsol. Its other charges were started only there, and on another site its levels may differ.", "An electron that might trap itself beside it wasn't sought. Only the nearest neighbours are listed, so longer bonds may be left out.", "The remaining notes are on the crystal's structure and ground state.", "The gap in r²SCAN+rVV10 is typically 20 to 30% too narrow, by our tests.", "With spin–orbit coupling a gap in r²SCAN+rVV10 is usually too narrow, so it needn't be nearer the real one than the gap without."], "structure": {"cell": {"a": 15.197, "b": 4.586, "c": 7.92, "beta": 100.07}, "sites": [["Mg", "2a", 0, 0, 0], ["Mg", "2a", 0.2507, 0, 0.7508], ["Cd", "2a", 0.5011, 0, 0.5003], ["Cd", "2a", 0.7504, 0, 0.2471], ["Te", "2a", 0.065, 0, 0.6922], ["Te", "2a", 0.3123, 0, 0.4398], ["Te", "2a", 0.5613, 0, 0.1826], ["Te", "2a", 0.814, 0, 0.9322]], "relaxed_in": "r²SCAN+rVV10", "starting_structure": "a calculated one from the Alexandria database"}, "values": {"host_band_gap_eV": 2.39, "stable_charges": [0], "transition_levels": []}, "ground_state": {"method": "r²SCAN+rVV10", "program": "our DFT code", "energy_above_hull_meV_per_atom": 2, "magnetic_order": "none"}, "notes_on_the_results": {"notes": ["VASP then ran HSE06 on one of the defect's structures and on the perfect cell, with the atoms held. Those are the states that were stable in r²SCAN or might become so, and the hybrid hasn't tested any other charge. The valence-band top is the perfect cell's highest level, moved by r²SCAN's step from its k-point to the true top, and the gap of 2.4 eV is HSE06's by our DFT code. These values leave out spin–orbit coupling, which narrows the ground state's gap by 0.25 eV.", "The defect is neutral at every Fermi level, with no level found in the gap. No positive state was found to be stable in the gap. No negative state was found to be stable in the gap.", "Counting from the valence-band top, the study from r²SCAN+rVV10's energies, in the same gap, has no level in the gap.", "At a charge of 0, it has 4 Te at 2.81 Å, where Mg had 4 Te at 2.78 Å."]}, "run_times": {"this_property": ["Our DFT code, r²SCAN single point, 2 runs (8 atoms): 9 s (36 k-points) and 25 s (128 k-points) on 4 vCPUs.", "Our DFT code, r²SCAN single point with band energies (8 atoms, 36 k-points, bands at 100 k-points): 13 s on 16 vCPUs (AMD EPYC).", "Our DFT code, r²SCAN single point with band energies, 4 runs (8 atoms): from 8 s (36 k-points, bands at 10 k-points) to 24 s (80 k-points, bands at 4 k-points) on 4 vCPUs (AMD EPYC), summing to 51 s.", "Our DFT code, HSE06 single point with band energies (8 atoms, 36 k-points, bands at 1 k-point): 64 s on 16 vCPUs (AMD EPYC).", "Our DFT code, r²SCAN DFPT Γ-point phonons, permittivity and Born charges with their ground state (8 atoms, 72 k-points, further k-points of its own for the field's response): 1.8 min on 16 vCPUs (AMD EPYC).", "pydefect, finite-size charge corrections, 14 runs: 2 s each on 4 vCPUs (AMD EPYC), summing to 28 s.", "Its runs, timed or not, include those on the perfect crystal, and the semilocal search for the defect's structures."]}}